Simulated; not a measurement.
{"formula": "Yb2Ni12P7", "space_group": "P-6", "property": "relaxed structure and ground state", "method": {"name": "r²SCAN", "program": "dft", "spin_orbit_shift_from": {"band gap": "r²SCAN+SOC", "formation energy": "r²SCAN+SOC"}, "in_general": "The crystal is relaxed with density functional theory in a plane-wave PAW code, using r²SCAN, a meta-GGA functional, with spin. DFT starts from a learned potential's guess (PET-MAD or PET-OMat) where that lies near the starting structure, and from the starting structure too where the guess goes far. A few collinear magnetic orders are tried wherever a moment survives, and the relaxation keeps the starting symmetry unless such an order lowers it. All this is at 0 K, for perfectly ordered crystals, without zero-point energy, spin–orbit coupling, a Hubbard U or long-range dispersion forces.", "caveats": ["r²SCAN binds trivalent Yb too weakly, by about 0.6 eV for each Yb atom beyond its usual error, and divalent YbCl₂ by 0.4, in our tests against measurement. It also puts Yb's filled 4f levels too high, which narrows the gap of a compound of divalent Yb or closes it."]}, "notes": ["r²SCAN binds trivalent Yb too weakly, by about 0.6 eV for each Yb atom beyond its usual error, and divalent YbCl₂ by 0.4, in our tests against measurement. It also puts Yb's filled 4f levels too high, which narrows the gap of a compound of divalent Yb or closes it."], "structure": {"cell": {"a": 8.985, "c": 3.629}, "sites": [["Yb", "1a", 0, 0, 0], ["Yb", "1d", "1/3", "2/3", 0.5], ["Ni", "3j", 0.0981, 0.3921, 0], ["Ni", "3j", 0.3925, 0.2136, 0], ["Ni", "3k", 0.0483, 0.7636, 0.5], ["Ni", "3k", 0.544, 0.1187, 0.5], ["P", "1e", "2/3", "1/3", 0], ["P", "3j", 0.0773, 0.6292, 0], ["P", "3k", 0.2604, 0.0395, 0.5]], "relaxed_in": "r²SCAN", "starting_structure": "a calculated one from the Materials Project", "before_relaxation": {"space_group": "P-6", "cell": {"a": 9.016, "c": 3.658}, "sites": [["Yb", "1a", 0, 0, 0], ["Yb", "1d", "1/3", "2/3", 0.5], ["Ni", "3j", 0.1019, 0.394, 0], ["Ni", "3j", 0.3903, 0.2104, 0], ["Ni", "3k", 0.0469, 0.764, 0.5], ["Ni", "3k", 0.5464, 0.1195, 0.5], ["P", "1e", "2/3", "1/3", 0], ["P", "3j", 0.0746, 0.6274, 0], ["P", "3k", 0.2617, 0.0375, 0.5]]}}, "values": {"volume_Å3_per_atom": 12.08, "density_g_per_cm3": 8.29, "formation_energy_eV_per_atom": -0.778, "cohesive_energy_eV_per_atom": 4.76, "band_gap_eV": 0.0, "formation_energy_with_spin_orbit_eV_per_atom": -0.784, "band_gap_with_spin_orbit_eV": 0.0, "magnetic_order": "none"}, "notes_on_the_results": {"notes": ["Relaxed Yb₂Ni₁₂P₇: space group P-6, 21 atoms in the primitive cell, 12.08 Å³ per atom, 8.29 g/cm³", "Neighbours: Yb1 has 6 P at 2.84 Å, 12 Ni (6 at 2.99, 3 at 3.06 and 3 at 3.18 Å) and 2 Yb at 3.63 Å [YbP₆ trigonal prism; 3 more P at 3.73 Å]. Yb2 has 6 P at 2.82 Å, 9 Ni (6 at 2.94 and 3 at 3.09 Å) and 2 Yb at 3.63 Å [YbP₆ trigonal prism; 3 more P at 3.72 Å]. Ni1 and Ni3 have 4 P at 2.23 to 2.32 Å, 5 Ni at 2.48 to 2.78 Å and 3 Yb at 2.94 to 3.18 Å [NiP₄ tetrahedron, angles 104 to 113°]. Ni2 has 4 P (1 at 2.14, 1 at 2.21 and 2 at 2.30 Å), 7 Ni at 2.48 to 2.67 Å and 1 Yb at 3.06 Å [NiP₄ tetrahedron, angles 99 to 115°]. Ni4 has 5 P (1 at 2.28, 2 at 2.47 and 2 at 2.55 Å) and 9 Ni at 2.63 to 2.90 Å. P1 has 9 Ni (3 at 2.14 and 6 at 2.47 Å) [PNi₉ tricapped trigonal prism]. P2 has 7 Ni (5 at 2.21 to 2.27 and 2 at 2.55 Å) and 2 Yb at 2.82 Å. P3 has 7 Ni at 2.25 to 2.32 Å and 2 Yb at 2.84 Å.", "Formation energy: −0.778 eV per atom, from fcc Yb (space group Fm-3m), ferromagnetic fcc Ni (space group Fm-3m) and black P (space group Cmce; measured enthalpies usually start from red P or else from white P, which lies higher).", "Magnetism: no moments. No lower state came from starting with parallel or opposed spins.", "Band gap (r²SCAN): none, so it is a metal. The density of states at the Fermi level, averaged over about 0.1 eV, is 0.76 per eV per atom.", "In r²SCAN it is a metal with spin–orbit coupling and without it. The coupling raises the density of states at the Fermi level by 0.11 per eV per atom, to 0.87.", "In r²SCAN the coupling lowers the formation energy by 0.006 eV per atom, to −0.784."]}, "run_times": {"this_calculation": ["r²SCAN single point, 2 runs (21 atoms): 1.7 min (160 k-points, light settings) and 8.0 min (63 k-points, spin-polarised) on 4 vCPUs (Intel Xeon).", "r²SCAN single point, 10 runs: from 62 s to 6.4 min (both of those: 21 atoms, 160 k-points, spin-polarised, light settings) on 16 vCPUs, summing to 36 min.", "r²SCAN single point (21 atoms, 160 k-points, spin-polarised, light settings): 7.2 min on 32 vCPUs (AMD EPYC).", "r²SCAN relaxation (21 atoms, 250 k-points, 7 steps): 2.8 min on 16 vCPUs (AMD EPYC).", "r²SCAN single point with band energies (21 atoms, 275 k-points, bands at 132 k-points): 1.9 min on 16 vCPUs (AMD EPYC).", "r²SCAN single point with density of states (21 atoms, 128 k-points, 1,024-point k-mesh for the density of states): 43 s on 16 vCPUs (AMD EPYC).", "r²SCAN+SOC single point with density of states (21 atoms, 128 k-points, 1,024-point k-mesh for the density of states): 8.0 min on 16 vCPUs (AMD EPYC).", "Together these used 18 vCPU-hours."]}}